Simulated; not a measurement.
{"formula": "ZrIn2", "space_group": "Pnma", "property": "Bader charges", "method": {"name": "r²SCAN, with Bader's analysis of the density", "program": "our DFT code", "known_error": "In our tests on over 100 crystals, our DFT code's and VASP's mean charges of an element differed by 0.01 e in the median, and by about 0.3 e at most, in perchlorates, where our DFT code's match a calculation with all the electrons."}, "notes": ["Sites are numbered by element in the order of the structure's list, and are given only where an element's atoms differ by 0.05 e or more.", "A Bader charge is not an oxidation state: in a salt it's usually smaller, and in an alloy it also counts how the atoms share the space.", "Our own script averages the atoms' charges, and gives any maximum of the density on a bond between two like atoms of a non-metal or metalloid to those atoms.", "Electrons between the atoms, as in an electride, count as an atom's unless the density has a maximum there."], "caution": "The crystal's structure or ground state is in some doubt; see the notes after the results.", "values": {"mean_charges_e": {"Zr": 1.07, "In": -0.54}, "charges_of_unlike_sites_e": {"In1": -0.51, "In2": -0.56}, "mean_basin_volumes_Å3": {"Zr": 18.1, "In": 24.5}}, "structure": {"cell": {"a": 6.232, "b": 4.274, "c": 10.076}, "sites": [["Zr", "4c", 0.1165, 0.25, 0.1036], ["In", "4c", 0.1234, 0.25, 0.4333], ["In", "4c", 0.1541, 0.25, 0.77]], "relaxed_in": "r²SCAN", "starting_structure": "a calculated one from the Alexandria database"}, "ground_state": {"method": "r²SCAN", "program": "our DFT code", "energy_above_hull_meV_per_atom": 11, "magnetic_order": "none"}, "notes_on_the_results": {"notes": ["The remaining notes are on the crystal's structure and ground state.", "The crystal lies 11 meV per atom above another structure of this formula, one from the Materials Project in space group I4_1/amd."]}, "run_times": {"this_property": ["Our DFT code, r²SCAN single point with Bader charges (12 atoms, 324 k-points): 53 s on 4 vCPUs (Intel Xeon)."]}}